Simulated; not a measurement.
{"material": "amorphous TiO₂", "defect": "interstitial Li", "method": "These results are calculated by density functional theory, in the hybrid HSE06 unless a key names another functional. The film is modelled by 6 periodic cells, with no surface, which were chosen from 8 for a low energy and a wide gap. First the learned potential PET-MAD-S 1.6 quenched them from the melt at about 50 K/ps, with springs to keep hot anions from pairing. r²SCAN then aged each by keeping whichever of over 100 local disturbances lowered it, and r²SCAN+rVV10 relaxed it to zero stress. Plain r²SCAN then relaxed its atoms once more. Each site is a random hollow of a cell. The film only relaxes about the defect, and isn't melted or annealed with it, so an impurity that was there during growth may be bonded otherwise. The search can move the defect by a bond or more, and to another place at each charge. Our plane-wave PAW DFT code relaxed each charge at fixed volume and spin, first in r²SCAN (500 eV) from distorted starts and from the neighbouring charges' structures, and then in HSE06 (450 eV) from the best of those, at Γ. Spin–orbit coupling and zero-point motion are left out. Charged cells have Kumagai and Oba's correction, and vertical levels that of Gake et al., both in our own code, with the film's dielectric constants from perturbation theory in r²SCAN, at Γ in one to three of its cells.", "known_error": "In our tests, mostly on vacancies, H and main-group guests in oxides and nitrides, a site's thermodynamic level in HSE06 moved by 0.05 eV in VASP at the same structures (root mean square), by 0.2 in a cell four times as large, and by 0.2 with 60% more starts, which moved a mean of six sites by 0.1. Most hardly moved, and a few by 1 eV or more. Those starts moved HSE06's vertical levels by 0.4 eV, and formation energies in both HSE06 and r²SCAN by 0.2, apart from two sites in Si₃N₄. Where we compared them, HSE06's gaps of such cells lay from about 1.5 eV under measured ones (SiO₂ and AlN) to about 1 over (Nb₂O₅), so whether a level near an edge is in a real film's gap isn't settled.", "check_against_measurements": "In HSE06, eleven vertical levels in amorphous oxides were 0.9 eV from measured absorption, photoemission and detrapping energies (root mean square), which misses our bar of 0.6, though an absorption also has the attraction that these leave out. The error in a change was 1.2 eV, against 2.1 for predicting none. HSE06's thermodynamic levels in two silicate glasses failed against redox potentials in melts: under 80% of pairs were in order, and changes were worse than predicting none. A melt compensates each charge and these cells don't, and the errors follow the defect's charge, by about 1 eV for each unit.", "definitions": "A level is the Fermi level at which two relaxed charges are equal in energy, whatever barrier lies between them. A vertical level keeps the atoms of its first charge, and has no attraction between electron and hole. Each method's edges are its own highest filled and lowest empty levels of the same cell with nothing added. They can be tail states, and they and the film's own traps can lie on the miscoordinated atoms that a fast quench leaves. U is the level at which a charge gains an electron less that at which it loses one. It is given only at sites where every carrier is on or beside the defect, and the spin on the Li changes in both steps with no bond between anions made or broken, so its mean needn't be the difference of the mean levels. A carrier counts as spread if under about half of it lies in a sphere of 15 atoms' volume. So small a cell can't hold a shallow, hydrogen-like state. A state with no unpaired electron is spin-restricted. Each method has its own state of each charge, which is the lowest that it found, except that one with a spread carrier has to be 0.7 eV lower to count, and one with a carrier trapped elsewhere 0.5 eV. Charges that weren't tried can be lower, as the film itself can trap further carriers. A bond is any contact within 0.45 Å of the covalent radii's sum that no third atom bridges at over 80°. Formation energies have the Fermi level at the method's own valence edge, and exchange atoms with bcc Li. They leave out what the glass itself gained, where undoing the defect shows a gain. If the Li held all the change, its formal valence would be the charge. An atom's spin or share is that in its Voronoi cell.", "charges_tried": ["+1", "0"], "site": "5 of 6", "place_angstrom": [0.96, 0.4, 9.71], "the_host_cells_atoms_by_number_of_bonds_in_r2scan": {"O": {"2": 16, "3": 49, "4": 7}, "Ti": {"5": 12, "6": 21, "7": 3}}, "structure_before_relaxing_made_from_the_r2scan_host": {"lattice_angstrom": [[10.598, 0.088, -0.123], [0.089, 10.547, -0.091], [-0.128, -0.089, 11.126]], "positions_angstrom": {"O1": [3.13, 9.48, 5.54], "O2": [3.75, 8.34, 9.42], "O3": [0.63, 1.91, 8.08], "O4": [7.34, 2.26, 3.4], "O5": [7.53, 2.37, 9.15], "O6": [6.27, 10.16, 5.37], "O7": [8.81, 9.53, 0.02], "O8": [8.12, 7.13, 4.63], "O9": [8.92, 0.26, 5.01], "O10": [9.63, 1.46, 10.42], "O11": [5.44, 4.07, 9.72], "O12": [1.95, 5.38, 2.14], "O13": [6.67, 7.08, 6.96], "O14": [5.39, 8.2, 3.67], "O15": [3.64, 4.04, 0.66], "O16": [0.79, 0.66, 3.8], "O17": [9.02, 5.43, 6.49], "O18": [6.1, 1.52, 6.97], "O19": [10.34, 7.64, 5.94], "O20": [7.91, 5.31, 10.35], "O21": [2.17, 3.1, 3.22], "O22": [5.11, 6.12, 11.08], "O23": [2.23, 6.89, 5.01], "O24": [5.13, 3.42, 3.04], "O25": [3.52, 4.98, 4.67], "O26": [7.21, 5.79, 2.03], "O27": [8.35, 9.03, 6.47], "O28": [0.64, 10.0, 6.58], "O29": [6.01, 10.56, 2.42], "O30": [3.5, 0.93, 7.66], "O31": [9.66, 4.08, 8.82], "O32": [0.9, 4.98, 6.38], "O33": [2.56, 6.31, 10.87], "O34": [4.18, 6.16, 2.51], "O35": [1.37, 2.35, 0.89], "O36": [4.38, 1.67, 1.07], "O37": [5.25, 1.43, 9.38], "O38": [9.12, 7.21, 8.45], "O39": [0.69, 5.95, 9.11], "O40": [3.6, 5.98, 8.48], "O41": [7.16, 1.04, 0.64], "O42": [3.0, 0.09, 2.86], "O43": [9.89, 7.13, 0.0], "O44": [0.43, 8.78, 4.14], "O45": [6.05, 5.76, 4.3], "O46": [0.76, 10.27, 1.14], "O47": [2.78, 3.23, 9.5], "O48": [1.81, 7.35, 7.38], "O49": [5.58, 9.85, 10.35], "O50": [8.08, 4.43, 4.51], "O51": [7.53, 10.13, 8.44], "O52": [6.28, 7.63, 9.26], "O53": [3.29, 3.84, 7.0], "O54": [4.33, 6.8, 6.23], "O55": [10.52, 4.6, 0.42], "O56": [8.95, 1.49, 7.19], "O57": [2.75, 0.55, 10.2], "O58": [6.61, 8.27, 1.22], "O59": [4.0, 8.55, 0.94], "O60": [9.91, 2.73, 2.27], "O61": [2.97, 8.24, 3.13], "O62": [1.12, 8.0, 1.58], "O63": [0.93, 8.61, 9.83], "O64": [8.27, 8.79, 3.0], "O65": [1.73, 1.91, 5.9], "O66": [6.5, 4.29, 7.0], "O67": [9.08, 0.44, 2.24], "O68": [4.9, 9.3, 7.54], "O69": [9.97, 2.68, 5.0], "O70": [6.81, 3.5, 1.24], "O71": [4.1, 1.34, 4.84], "O72": [-0.13, 4.94, 3.57], "Ti73": [7.53, 0.26, 6.55], "Ti74": [-0.62, 4.42, 5.19], "Ti75": [2.81, 5.58, 6.51], "Ti76": [0.62, 4.04, 2.14], "Ti77": [2.39, 1.54, 4.17], "Ti78": [2.83, 2.16, 11.14], "Ti79": [10.36, 1.41, 0.96], "Ti80": [6.63, 4.93, 0.08], "Ti81": [4.56, 0.14, 6.1], "Ti82": [7.0, 7.32, 3.13], "Ti83": [5.91, 1.85, 1.92], "Ti84": [4.88, 7.5, 7.9], "Ti85": [9.0, 1.65, 3.63], "Ti86": [9.2, 8.66, 4.8], "Ti87": [9.77, 5.48, 10.18], "Ti88": [9.52, 2.36, 8.8], "Ti89": [4.16, 10.36, 9.14], "Ti90": [2.43, 2.4, 7.66], "Ti91": [1.58, 8.54, 5.8], "Ti92": [3.72, 4.79, 10.17], "Ti93": [6.8, 0.66, 9.95], "Ti94": [6.84, 4.29, 3.14], "Ti95": [7.78, 9.87, 1.47], "Ti96": [1.46, 9.57, 2.8], "Ti97": [2.67, 6.98, 1.54], "Ti98": [10.57, 8.75, 0.02], "Ti99": [10.46, 6.39, 7.28], "Ti100": [7.19, 5.58, 5.88], "Ti101": [4.5, 9.42, 2.48], "Ti102": [0.01, 1.09, 6.36], "Ti103": [2.07, 7.3, 9.3], "Ti104": [7.72, 8.19, 8.07], "Ti105": [3.97, 6.92, 4.31], "Ti106": [6.11, 2.94, 8.19], "Ti107": [3.55, 4.41, 2.94], "Ti108": [5.35, 7.99, 10.91], "Li109": [0.96, 0.4, 9.71]}}, "gap_in_hse06_ev": 4.22, "gap_in_r2scan_ev": 2.98, "levels": [{"charges": "+1/0", "above_valence_edge_in_hse06_ev": 3.6, "below_conduction_edge_in_hse06_ev": 0.61, "above_valence_edge_in_r2scan_ev": 2.87, "notes_on_hse06": ["Here a carrier lies mainly on the film's atoms beyond the defect's first neighbours at charge 0, in a trap that the film has anyway or that the defect made."]}], "states_in_hse06": [{"charge": "+1", "unpaired_electrons": 0, "lowest_of_the_charges_tried_at_fermi_levels": "below 3.60 eV", "formation_energy_in_r2scan_ev": -4.95, "correction_included_in_hse06_ev": 0.12, "bonds_of_the_added_Li": "O at 1.94, O at 2.01, O at 2.14, O at 2.27 Å", "unpaired_electrons_tried_in_either_method": [0], "starts": {"HSE06": 2, "r²SCAN": 7}, "largest_force_ev_per_angstrom": 0.039, "relaxed_positions_of_atoms_that_moved_over_0.15_angstrom": {"O3": [0.73, 1.76, 8.15], "O10": [9.88, 1.27, 10.33], "O18": [6.38, 1.72, 6.96], "Ti81": [4.39, 0.0, 6.07], "Li109": [0.97, 0.06, 9.43]}}, {"charge": "0", "unpaired_electrons": 1, "carriers": "some trapped elsewhere in the film", "lowest_of_the_charges_tried_at_fermi_levels": "above 3.60 eV", "formation_energy_in_r2scan_ev": -2.08, "bonds_of_the_added_Li": "O at 1.94, O at 2.02, O at 2.14, O at 2.30 Å", "atoms_with_most_spin": [{"atom": "Ti75", "spin": 0.8, "from_the_added_atom_angstrom": 6.0, "bonds": "O at 1.95, O at 2.04, O at 2.06, O at 2.12, O at 2.14, O at 2.24, O at 2.26 Å"}], "unpaired_electrons_tried_in_either_method": [1], "starts": {"HSE06": 3, "r²SCAN": 15}, "largest_force_ev_per_angstrom": 0.017, "relaxed_positions_of_atoms_that_moved_over_0.15_angstrom": {"O3": [0.71, 1.79, 8.15], "O10": [9.85, 1.28, 10.33], "O18": [6.37, 1.72, 6.96], "Ti81": [4.38, 0.0, 6.07], "Li109": [0.97, 0.07, 9.39]}}]}